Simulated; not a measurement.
{"formula": "CePaMoO6", "space_group": "P-31c", "property": "Bader charges", "method": {"name": "r²SCAN+U (U = 1 eV on Ce and 2.7 eV on Mo), with Bader's analysis of the density", "program": "our DFT code", "known_error": "In our tests on over 100 crystals, our DFT code's and VASP's mean charges of an element differed by 0.01 e in the median, and by about 0.3 e at most, in perchlorates, where our DFT code's match a calculation with all the electrons."}, "notes": ["A Bader charge is not an oxidation state: in a salt it's usually smaller, and in an alloy it also counts how the atoms share the space.", "Our own script averages the atoms' charges, and gives any maximum of the density on a bond between two like atoms of a non-metal or metalloid to those atoms.", "The values leave out spin–orbit coupling.", "The remaining notes are on the crystal's structure and ground state.", "Few compounds of Pa have been made, so a missing competing phase is likelier than usual.", "The gap in r²SCAN+U may be too narrow, but a U on Mo or W can also open a gap in a crystal that is really a metal.", "r²SCAN+U can choose the wrong magnetic order, or give one to a crystal that really has none."], "structure": {"cell": {"a": 5.567, "c": 9.682}, "sites": [["Ce", "2b", 0, 0, 0], ["Pa", "2c", "1/3", "2/3", 0.25], ["Mo", "2d", "2/3", "1/3", 0.25], ["O", "12i", 0.0092, 0.3454, 0.6342]], "relaxed_in": "r²SCAN+U (U = 1 eV on Ce and 2.7 eV on Mo)", "starting_structure": "a calculated one from the Alexandria database"}, "values": {"mean_charges_e": {"Ce": 2.46, "Pa": 2.92, "Mo": 2.02, "O": -1.23}, "mean_basin_volumes_Å3": {"Ce": 16.4, "Pa": 15.8, "Mo": 12.3, "O": 14.2}}, "ground_state": {"method": "r²SCAN+U", "program": "our DFT code", "energy_above_hull_meV_per_atom": 169, "magnetic_order": "ferromagnetic"}, "run_times": {"this_property": ["Our DFT code, r²SCAN+U single point with Bader charges (18 atoms, 192 k-points, spin-polarised): 65 s on 16 vCPUs (Intel Xeon)."]}}